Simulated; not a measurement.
{"formula": "Fe2As", "space_group": "P4/nmm", "property": "altermagnetism and spin splitting", "method": {"name": "r²SCAN", "program": "dft", "known_error": "Its classing of a given order agreed with a second analysis for all 137 antiferromagnets in our tests, so it is as sure as the calculated order and structure."}, "notes": ["These values belong to the calculated collinear order, which may well not be the real one, and another order would have others.", "In the calculated order, spins are parallel out to 2.71 Å, and opposed in all of the Fe2–Fe2 pairs at 3.70 Å and in none of the Fe1–Fe1 pairs at 3.83 Å. An element's sites are numbered as they come in the structure. The real crystal's pattern can be another.", "The remaining notes are on the crystal's structure and ground state.", "r²SCAN puts the magnetic metals Cr, Fe and Co too low in energy beside many of their compounds, so one that has been made can seem unstable, most of all where that element is among its competing phases.", "r²SCAN can give a metal moments that are too large, or that the real one lacks, and can choose the wrong order."], "caution": "The crystal's structure or ground state is in some doubt; see the notes after the results.", "structure": {"origin_choice": 2, "cell": {"a": 3.83, "c": 5.72}, "sites": [["Fe", "2a", 0.75, 0.25, 0], ["Fe", "2c", 0.25, 0.25, 0.2792], ["As", "2c", 0.25, 0.25, 0.7185]], "relaxed_in": "r²SCAN", "starting_structure": "a measured one from the Crystallography Open Database"}, "values": {"is_altermagnet": false, "largest_spin_moment_within_a_sphere_μB": 2.94}, "measured": ["Measured: ordered moment 1.28 μB (Cu2Sb type, for Fe, site M(I)).", "Measured: ordered moment 2.05 μB (Cu2Sb type, for Fe, site M(II)).", "Measured: ordered moment 1.28 μB (Cu2Sb type, for Fe, M(I) site)."], "ground_state": {"method": "r²SCAN", "program": "dft", "energy_above_hull_meV_per_atom": 42, "magnetic_order": "antiferromagnetic"}, "notes_on_the_results": {"notes": ["It isn't an altermagnet, since a translation takes one spin's atoms to the other's, which makes the two spins' bands the same at every k-point. None of the orders that were searched is one.", "The remaining notes are on the crystal's structure and ground state.", "Its volume ends 7% larger than in the measured structure from which it began, which is beyond the usual error.", "Learned potentials relaxed some other structures of this formula and put them higher, and DFT didn't calculate them, so one may still be lower."]}}